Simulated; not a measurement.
{"formula": "Ag2SiSe3", "space_group": "Cmc2_1", "property": "Seebeck coefficient against doping and temperature", "of": {"carriers": "electrons"}, "method": {"name": "Boltzmann equation at a constant relaxation time, on HSE06's bands with spin–orbit coupling, as our own script fitted them to its levels and r²SCAN's", "program": "The DFT code and BoltzTraP2 26.3.1", "known_error": "In our tests on 16 doped crystals with gaps under 1 eV in r²SCAN, it missed 66 measured coefficients by 20 μV/K in the median, and nine in ten by under 70."}, "notes": ["BoltzTraP2 interpolated the bands from 216 k-points that symmetry leaves distinct, and misses further points near the edges by about 1 meV.", "Each mass is that of one parabolic band with as many electrons and the same conductivity or Seebeck coefficient.", "The values without an axis are for grains of all orientations side by side.", "While one sign of carrier conducts, the coefficient depends on how the relaxation time changes with energy, and not on its length. The second set of values has scattering in proportion to the density of states, which in doped crystals missed measurements by more, nearly always falling short, and sometimes had the wrong sign.", "The highest power factor is sought among the dopings of 10¹⁷ to 10²¹ per cm³ that give the coefficient the carriers' own sign, and leave the Fermi level within 0.5 eV of the gap.", "Doping only moves the Fermi level in the static crystal's bands, which is crude at 10²¹ per cm³. Phonon drag and polarons are left out, and whether the crystal can be so doped or so heated isn't calculated.", "The remaining notes are on the crystal's structure and ground state.", "r²SCAN+rVV10 puts Cu's and Ag's filled d levels too high, so such a compound's gap is typically 0.6 to 1.1 eV too narrow, and can close."], "caution": "Some of these results are doubtful; see the notes after them.", "structure": {"cell": {"a": 11.922, "b": 7.333, "c": 6.635}, "sites": [["Ag", "8b", 0.1435, 0.1347, 0], ["Si", "4a", 0, 0.3433, 0.4625], ["Se", "4a", 0, 0.3645, 0.8232], ["Se", "8b", 0.1601, 0.2025, 0.3851]], "relaxed_in": "r²SCAN+rVV10", "starting_structure": "a calculated one, made by putting other elements into a structure from the Materials Project or the Crystallography Open Database and relaxing it with the learned potential PET-OMat"}, "values": {"net_doping_per_cm3": [1e+18, 1e+19, 1e+20, 1e+21], "seebeck_coefficient_microvolt_per_K": {"300 K": [-270, -105, -28, null], "600 K": [-361, -177, -56, null], "900 K": [-419, -229, -89, null]}, "seebeck_coefficient_with_scattering_by_density_of_states_microvolt_per_K": {"300 K": [-218, -67, -5, null], "600 K": [-304, -124, -13, null], "900 K": [-356, -167, -25, null]}, "seebeck_coefficient_by_axis_microvolt_per_K": {"a": {"300 K": [-269, -104, -25, null], "600 K": [-359, -174, -51, null], "900 K": [-414, -224, -82, null]}, "b": {"300 K": [-270, -105, -27, null], "600 K": [-361, -177, -55, null], "900 K": [-418, -228, -85, null]}, "c": {"300 K": [-270, -105, -30, null], "600 K": [-362, -178, -60, null], "900 K": [-421, -232, -93, null]}}, "conductivity_over_relaxation_time_1e18_per_ohm_m_s": {"300 K": [0.16, 1.5, 11, null], "600 K": [0.15, 1.4, 11, null], "900 K": [0.14, 1.3, 9.7, null]}, "conductivity_over_relaxation_time_by_axis_1e18_per_ohm_m_s": {"a": {"300 K": [0.12, 1.1, 7.4, null], "600 K": [0.11, 1.0, 7.1, null], "900 K": [0.095, 0.91, 6.4, null]}, "b": {"300 K": [0.14, 1.3, 9.2, null], "600 K": [0.13, 1.2, 8.9, null], "900 K": [0.11, 1.1, 8.1, null]}, "c": {"300 K": [0.23, 2.2, 16, null], "600 K": [0.22, 2.1, 16, null], "900 K": [0.2, 1.9, 15, null]}}, "undoped_seebeck_coefficient_microvolt_per_K": {"900 K": -532}, "undoped_seebeck_coefficient_with_scattering_by_density_of_states_microvolt_per_K": {"900 K": -818}, "undoped_seebeck_coefficient_by_axis_microvolt_per_K": {"a": {"900 K": -143}, "b": {"900 K": -662}, "c": {"900 K": -729}}, "undoped_conductivity_over_relaxation_time_1e18_per_ohm_m_s": {"900 K": 0.00053}, "undoped_conductivity_over_relaxation_time_by_axis_1e18_per_ohm_m_s": {"a": {"900 K": 0.00049}, "b": {"900 K": 0.00042}, "c": {"900 K": 0.0007}}, "undoped_carriers_of_each_sign_per_cm3": {"900 K": 3200000000000000.0}, "fermi_level_above_the_conduction_band_bottom_eV": {"300 K": [-0.01, 0.09, 0.37, null], "600 K": [-0.08, 0.06, 0.35, null], "900 K": [-0.18, 0.02, 0.32, null]}, "conductivity_mass_in_electron_masses": {"300 K": [0.17, 0.19, 0.26, null], "600 K": [0.19, 0.2, 0.26, null], "900 K": [0.21, 0.22, 0.29, null]}, "seebeck_mass_in_electron_masses": {"300 K": [0.17, 0.18, 0.2, null], "600 K": [0.18, 0.18, 0.21, null], "900 K": [0.19, 0.19, 0.22, null]}, "highest_power_factor_over_relaxation_time_1e10_W_per_m_K2_s": {"300 K": 1.7, "600 K": 4.6, "900 K": 8.3}, "doping_at_that_power_factor_per_cm3": {"300 K": 6e+18, "600 K": 2e+19, "900 K": 4e+19}, "seebeck_coefficient_at_that_power_factor_microvolt_per_K": {"300 K": -135, "600 K": -135, "900 K": -138}, "gap_of_these_bands_eV": 1.47}, "ground_state": {"method": "r²SCAN+rVV10", "program": "dft", "energy_above_hull_meV_per_atom": 40, "magnetic_order": "none"}, "notes_on_the_results": {"notes": ["The bands are r²SCAN's, corrected by a fit to HSE06's own levels at 38 k-points. Near the edges the fit misses a point that is left out of it by about 3 meV, on average.", "The bands have a gap of 1.47 eV, against a gap of 0.93 eV in r²SCAN with spin–orbit coupling.", "Within 0.3 eV of their bottom, the conduction bands have minima at Γ (one valley).", "The undoped values hang on the gap, and the coefficient above all on the assumption that electrons and holes have the same relaxation time. At 900 K they hold only for a perfect crystal, since a real one's defects can outnumber so few carriers. At 900 K the coefficient can be tens of μV/K off, since the sums count no state over 18 kT from the Fermi level. At 300 and 600 K the gap is too wide for the sums to give them.", "A null Seebeck coefficient at one doping is where the Fermi level would lie over 0.5 eV beyond the gap, which wasn't calculated.", "The remaining notes are on the crystal's structure and ground state.", "Another structure of this formula, one built by analogy with a form of Ag₂SiS₃, in space group P2_1/c, lies 18 meV per atom below the crystal."]}, "run_times": {"this_property": ["r²SCAN single point, 2 runs (12 atoms): 15 s (36 k-points) and 65 s (150 k-points) on 4 vCPUs (AMD EPYC).", "r²SCAN single point with band energies (12 atoms, 96 k-points, bands at 93 k-points): 32 s on 16 vCPUs (AMD EPYC).", "r²SCAN single point with band energies (12 atoms, 96 k-points, bands at 8 k-points): 27 s on 4 vCPUs (AMD EPYC).", "r²SCAN+SOC single point with band energies, 8 runs (12 atoms, 72 k-points): from 13 s (bands at 7 k-points) to 43 s (bands at 54 k-points) on 16 vCPUs (AMD EPYC), summing to 4.3 min.", "Gaussian-process model of a hybrid's correction to the bands, 3 runs: 1 to 2 s each on 4 vCPUs (AMD EPYC), summing to 5 s.", "HSE06+SOC single point with band energies, 5 runs (12 atoms, 3×3×3 k-mesh, bands at 6 k-points, light settings): 86 s to 1.9 min each on 32 vCPUs (AMD EPYC), summing to 8.5 min.", "BoltzTraP2, band interpolation and Boltzmann transport (12 atoms, 12 bands, 216 irreducible k-points): 13 s on 4 vCPUs (AMD EPYC).", "BoltzTraP2, band interpolation and search for valleys (12 atoms, 12 bands, 216 irreducible k-points): 9 s on 4 vCPUs (AMD EPYC).", "Together these used 6.0 vCPU-hours."]}}